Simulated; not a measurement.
{"formula": "SrGa4O7", "space_group": "C2/c", "property": "core-level shift in X-ray photoemission", "of": {"line": "Sr 3d", "reference": "strontium, in space group 225"}, "method": {"name": "r²SCAN without spin–orbit coupling, with a core electron taken out of one atom in a supercell of 48 atoms, and the valence electrons relaxed (ΔSCF). Our own script subtracts the reference crystal's result", "program": "VASP 6.6.1, with our DFT code and pydefect 0.10.1 for a charged supercell's images", "known_error": "In our tests on 16 lines of oxides with a gap, 11 shifts were 0.4 to 1.5 eV above the measured ones, by 1.1 on average, and the others, which were Ti's and those of the narrow-gap Bi₂O₂Se, were up to 0.8 below them."}, "notes": ["The hole leaves the supercell charged. The screening part includes a correction of +0.75 eV for its periodic images, with the electrons' permittivity of 3.1 to 3.2 that our DFT code gives in r²SCAN.", "Counted from the valence band's top, as the known error's measurements of such crystals are too, a shift tells as much of that top as of the atom's charge. Counted from the Fermi level, as most spectra are, the line would lie higher by up to that top's real distance from the conduction band. The top is r²SCAN's, whose error differs between kinds of state, so a small shift between two crystals with unlike tops may be the functional's.", "A positive shift is a higher binding energy than the reference's. The initial-state part is from the level's depth in the ground state, and the screening part is positive where the hole is screened less well than in the reference. Satellites, vibrations and surfaces are left out.", "The level's depth is from the crystal's own cell, and the screening part from two runs of the supercell with the same settings, with the hole and without. There the hole's atom is a species of its own, and the others may have softer PAW files.", "The reference was calculated at its measured structure.", "The remaining notes are on the crystal's structure and ground state.", "The gap in r²SCAN is typically 20 to 30% too narrow, by our tests."], "structure": {"cell": {"a": 13.488, "b": 9.214, "c": 5.712, "beta": 105.81}, "sites": [["Sr", "4e", 0, 0.1869, 0.25], ["Ga", "8f", 0.1195, 0.4396, 0.7595], ["Ga", "8f", 0.1684, 0.0881, 0.7971], ["O", "4e", 0, 0.4651, 0.25], ["O", "8f", 0.1163, 0.0456, 0.053], ["O", "8f", 0.1205, 0.2576, 0.6466], ["O", "8f", 0.1887, 0.4375, 0.0946]], "relaxed_in": "r²SCAN", "starting_structure": "a measured one from the Crystallography Open Database"}, "values": {"binding_energy_from_the_valence_band_top_eV": 131.28, "binding_energy_shift_eV": -2.92, "initial_state_part_eV": -5.02, "screening_part_eV": 2.1, "counted_from": "the valence band's top", "reference_counted_from": "the Fermi level"}, "ground_state": {"method": "r²SCAN", "program": "our DFT code", "energy_above_hull_meV_per_atom": 4, "magnetic_order": "none"}, "run_times": {"this_property": ["Our DFT code, r²SCAN DFPT permittivity and Born charges with their ground state (24 atoms, 32 k-points, 192-point k-mesh for the field's response in a reduced basis): 3.2 min on 16 vCPUs (AMD EPYC).", "pydefect, image-charge correction: 1 s on 4 vCPUs (AMD EPYC).", "Its runs, timed or not, include those on its reference."]}}